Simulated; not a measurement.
{"formula": "Pr2(C2O4)(HPO3)2·4H2O", "space_group": "P-1", "property": "relaxed structure and formation energy", "method": {"name": "r²SCAN", "program": "our DFT code", "known_error": "On compounds of trivalent lanthanides with 4f in the core in our tests, it missed measured volumes by 1.5% and five formation enthalpies by 0.1 eV per atom on average. Its competing phases and elements may have used any of our builds. Put on one zero, their energies agreed within 0.13 meV per atom in nine of ten, but about one magnetic run in fifty ended in another state."}, "notes": ["The hull is built from a list of measured and predicted phases of these elements, in the same method. Most of those were relaxed by a learned potential and then loosely by DFT, which in a few left the potential's cell as it was.", "The formation energy leaves out zero-point energy, which matters with so much hydrogen.", "A label such as H1 counts that element's sites, in the structure's order.", "Our list of phases has no other structure of this formula, so none was compared.", "Pr is calculated as trivalent, with its 4f electrons held in the core, so their moment and levels are left out. Its PAW file is pslibrary's, regenerated with an added f projector that was set by agreement with VASP.", "Holding 4f in the core leaves false steps in formation energy from one lanthanide to the next. In our tests against measurement, and relative to La₂O₃, the sesquioxides in plain r²SCAN are bound too weakly by 0.4 eV for each Pr, 0.25 for Nd and 0.1 for Sm, and too strongly by up to 0.1 for Tb to Er and 0.2 for Tm. Gd's and Lu's, with 4f in the valence, are 0.15 and 0.2 too weak on that scale. The steps are smaller in alloys. The energy above the hull mostly cancels these steps. A frozen 4f shell overstates the lanthanides' contraction. In our r²SCAN tests against measured cells, insulators' volumes were typically 2% too large with Pr or Nd and 1 to 2% too small with Dy to Tm, against 0.5% too large with Y, La or Lu. Pr's filled 4f level can really lie above the anions' bands, and narrow the gap greatly. Pr₂O₃'s measured optical gap is 3.9 eV (quoted by Boust et al., arXiv:2110.00400), while in our test HSE06 gave 5.3 with Pr's 4f shell frozen.", "The gap in r²SCAN is usually too narrow, unless a real 4f level lies inside it."], "structure": {"cell": {"a": 6.701, "b": 7.092, "c": 7.646, "alpha": 109.89, "beta": 94.69, "gamma": 90.03}, "sites": [["Pr", "2i", 0.1325, 0.2251, 0.4363], ["H", "2i", 0.1765, 0.5188, 0.8357], ["H", "2i", 0.2885, 0.3344, 0.8706], ["H", "2i", 0.3849, 0.7144, 0.3036], ["H", "2i", 0.4413, 0.8382, 0.0603], ["H", "2i", 0.4709, 0.2383, 0.1308], ["C", "2i", 0.068, 0.9122, 0.0011], ["P", "2i", 0.3271, 0.7475, 0.483], ["O", "2i", 0.0605, 0.7621, 0.8541], ["O", "2i", 0.176, 0.9332, 0.1482], ["O", "2i", 0.1814, 0.5753, 0.4705], ["O", "2i", 0.2017, 0.9378, 0.5386], ["O", "2i", 0.2067, 0.3775, 0.7791], ["O", "2i", 0.4417, 0.2234, 1.0001], ["O", "2i", 0.4837, 0.2369, 0.3894]], "relaxed_in": "r²SCAN", "before_relaxation": {"source": "a measured one from the Crystallography Open Database", "space_group": "P-1", "cell": {"a": 6.676, "b": 7.068, "c": 7.81, "alpha": 111.14, "beta": 95.42, "gamma": 90.46}, "sites": [["Pr", "2i", 0.1318, 0.2228, 0.4341], ["H", "2i", 0.1733, 0.5126, 0.8428], ["H", "2i", 0.273, 0.329, 0.8363], ["H", "2i", 0.3622, 0.7204, 0.2978], ["H", "2i", 0.4503, 0.8491, 0.0751], ["H", "2i", 0.4656, 0.2788, 0.1357], ["C", "2i", 0.061, 0.9083, 0.0006], ["P", "2i", 0.325, 0.7475, 0.4793], ["O", "2i", 0.0522, 0.7599, 0.8522], ["O", "2i", 0.1603, 0.924, 0.1491], ["O", "2i", 0.1832, 0.5747, 0.475], ["O", "2i", 0.1985, 0.9374, 0.5341], ["O", "2i", 0.2053, 0.3809, 0.7723], ["O", "2i", 0.43, 0.2175, 0.9962], ["O", "2i", 0.4802, 0.2281, 0.3987]]}}, "values": {"formation_energy_eV_per_atom": -1.771, "energy_above_hull_meV_per_atom": 118, "band_gap_eV": 4.28, "gap_is_direct": true, "least_direct_gap_eV": 4.28, "density_g_per_cm3": 2.94, "volume_Å3_per_atom": 11.35, "magnetic_order_without_4f_moments": "none", "dimensions_of_bonding": 3, "is_polar": false, "nearest_neighbours_Å": {"H–O": 0.97, "C–O": 1.25, "H–P": 1.4, "P–O": 1.52, "Pr–O": 2.42}, "neighbours": {"Pr": "8 O at 2.42 to 2.57 Å", "H1, H4 and H5": "1 O at 0.97 to 0.98 Å, facing 1 O at 1.86 to 1.99 Å (O–H···O 158 to 171°)", "H2": "1 O at 0.98 Å, facing 1 O at 1.74 Å (O–H···O 170°)", "H3": "1 P at 1.40 Å", "C": "2 O at 1.25 and 1.26 Å (126° apart) and 1 C at 1.55 Å", "P": "1 H at 1.40 Å and 3 O (1 at 1.52 and 2 at 1.54 Å)", "O1 and O2": "1 C at 1.25 to 1.26 Å and 1 Pr at 2.50 to 2.51 Å", "O3 and O4": "1 P at 1.54 Å and 2 Pr at 2.43 to 2.57 Å", "O5": "2 H at 0.98 Å (109° apart) and 1 Pr at 2.48 Å", "O6": "2 H at 0.97 Å (105° apart)", "O7": "1 P at 1.52 Å and 1 Pr at 2.42 Å"}, "lowest_mixture_of_other_formulas": [{"formula": "H2O", "space_group": "Cmc2_1", "share_of_atoms": 0.5, "formation_energy_eV_per_atom": -1.045, "structure_is_from": "the Materials Project"}, {"formula": "PrPO4", "space_group": "P2_1/c", "share_of_atoms": 0.4, "formation_energy_eV_per_atom": -3.246, "structure_is_from": "the Materials Project"}, {"formula": "CO2", "space_group": "Pa-3", "share_of_atoms": 0.05, "formation_energy_eV_per_atom": -1.365, "structure_is_from": "the Materials Project"}, {"formula": "C", "share_of_atoms": 0.05}], "energy_above_that_mixture_meV_per_atom": 118}, "measured": ["Measured at an unlisted temperature: a = 6.676 Å, b = 7.068 Å, c = 7.810 Å, α = 111.14°, β = 95.42° and γ = 90.46° (Wang et al., Chemistry of Materials, 2008; COD 4001157). The relaxed volume is 0.4% smaller. In the measured cell, the relaxed fractional coordinates put every atom but H within 0.13 Å of its measured place, and every H within 0.28 Å. A measured place of H is often rough, above all where it was found with X-rays, which hardly see H and put it too near the atom that it is bonded to.", "Measured: volume 11.40 Å³/atom (296 K, diffraction)."], "notes_on_the_results": {"notes": ["DFT reaches this structure both by itself and after a learned potential has taken the relaxation's first steps. No distortion of lower symmetry was looked for, except any that an order of spins or orbitals brings, so the crystal may be unstable against one.", "Through its 8 O, Pr shares edges with 2 Pr and 1 P, and corners with 3 P. Through its 3 O, P shares an edge with 1 Pr, and corners with 3 Pr. That count leaves out C.", "The formation energy is relative to double hcp Pr, H₂ molecules, graphite, black P (measured enthalpies usually start from red P or else from white P, which lies higher) and O₂ molecules.", "No moments survive from a start with parallel spins.", "The band gap is direct, at Γ. The valence bands are as high at the zone-boundary point k = (0.5, 0, 0), to within 0.01 eV. The conduction bands are as low at the zone-boundary point k = (0, 0.5, −0.5), to within 0.01 eV. Here k is in the reciprocal axes of the conventional cell."]}, "run_times": {"relaxation_and_ground_state": ["The learned potential PET-OMat, first guess at the structure, which DFT may not use (30 atoms): 11 s on 4 vCPUs (AMD EPYC).", "Our DFT code, r²SCAN single point, 2 runs (30 atoms, 36 k-points, spin-polarised): 10 to 17 s each on 16 vCPUs (AMD EPYC).", "Our DFT code, r²SCAN relaxation, 4 runs (30 atoms): from 11 s (3×3×3 k-mesh, 7 steps) to 18 s (120 k-points, 2 steps) on 16 vCPUs (AMD EPYC), summing to 52 s.", "Our DFT code, r²SCAN single point with band energies, 2 runs (30 atoms, 36 k-points): 13 s (bands at 53 k-points) and 17 s (bands at 125 k-points) on 16 vCPUs (AMD EPYC).", "Together these used 30 vCPU-minutes."]}}